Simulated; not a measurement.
{"formula": "MgCd2Se2S", "space_group": "Cmc2_1", "property": "pair of antisites", "of": {"defect": "Cd and Mg on each other's sites", "charge": 0}, "method": {"name": "r²SCAN+rVV10 supercell, relaxed in a fixed cell", "program": "dft", "known_error": "It wasn't checked against measurement; in our tests larger cells changed it by up to 0.52 eV, and may change it by more where the two atoms aren't neighbours or leave their sites."}, "notes": ["Two nearby atoms of unlike elements, from among Cd and Mg, were exchanged in a supercell of 72 atoms that repeats every 12.7 Å, and all atoms were relaxed in the fixed cell.", "Only the neutral defect was calculated, though in a crystal with a gap a charged one may cost less.", "The remaining notes are on the crystal's structure and ground state.", "The gap in r²SCAN+rVV10 is typically 20 to 30% too narrow, by our tests."], "values": {"energy_to_exchange_two_nearby_atoms_eV": 0.08}, "structure": {"cell": {"a": 12.679, "b": 7.286, "c": 6.844}, "sites": [["Mg", "4a", 0, 0.153, 0], ["Cd", "8b", 0.1608, 0.3266, 0.4818], ["Se", "8b", 0.1607, 0.327, 0.869], ["S", "4a", 0, 0.1538, 0.3571]], "relaxed_in": "r²SCAN+rVV10", "starting_structure": "a calculated one from the Alexandria database"}, "ground_state": {"method": "r²SCAN+rVV10", "program": "dft", "energy_above_hull_meV_per_atom": 42, "magnetic_order": "none"}, "notes_on_the_results": {"notes": ["The cheapest pair is Cd–Mg (4.05 Å), whose exchange takes 0.08 eV.", "The mean distance to the atoms that were nearest to each site goes from 2.62 to 2.54 Å with Mg on Cd's site (3 Se and 1 S) and from 2.50 to 2.58 Å with Cd on Mg's site (2 Se and 2 S).", "The crystal's gap in r²SCAN+rVV10 is 1.96 eV, and the swap leaves no level deep in it, and no free electrons or holes.", "A learned potential (PET-OMat) gave DFT its first guesses, and found no other low minimum by pushing the atoms around this pair, leaving aside any in which it goes back. Also relaxed: Cd–Mg (4.08 Å), at the same energy; Cd–Mg (4.31 Å), at the same energy; Cd–Mg (4.28 Å), 0.01 eV higher."]}, "run_times": {"this_property": ["The learned potential PET-OMat, relaxations of a supercell with an antisite pair (72 atoms, 4 defect positions): 24 s on 16 vCPUs (Intel Xeon).", "r²SCAN+rVV10 relaxation in a fixed cell, 3 runs (72 atoms, 4 k-points, 4 steps): 5 s each on one H100 GPU, summing to 15 s.", "r²SCAN+rVV10 relaxation in a fixed cell, 2 runs (72 atoms, 4 k-points, 4 steps): 61 to 62 s each on 16 vCPUs (AMD EPYC).", "r²SCAN+rVV10 single point, 9 runs (72 atoms): from 33 s (4 k-points, spin-polarised) to 2.1 min (16 k-points) on 16 vCPUs, summing to 11 min.", "r²SCAN+rVV10 single point, 5 runs: from 6 s (12 atoms, 24 k-points) to 3.5 min (72 atoms, 4 k-points, spin-polarised) on 4 vCPUs, summing to 8.8 min.", "Together these used 4.2 vCPU-hours and 15 s of an H100.", "Its runs, timed or not, include those on the perfect crystal."]}}